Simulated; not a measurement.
{"formula": "Ta3VSe8", "space_group": "R-3m", "property": "Bader charges", "method": {"name": "r²SCAN+rVV10, with Bader's analysis of the density", "program": "our DFT code", "known_error": "In our tests on over 100 crystals, our DFT code's and VASP's mean charges of an element differed by 0.01 e in the median, and by about 0.3 e at most, in perchlorates, where our DFT code's match a calculation with all the electrons."}, "notes": ["A Bader charge is not an oxidation state: in a salt it's usually smaller, and in an alloy it also counts how the atoms share the space.", "Our own script averages the atoms' charges, and gives any maximum of the density on a bond between two like atoms of a non-metal or metalloid to those atoms.", "Electrons between the atoms, as in an electride, count as an atom's unless the density has a maximum there.", "The values leave out spin–orbit coupling.", "The remaining notes are on the crystal's structure and ground state.", "Without a U, r²SCAN+rVV10 can turn an insulating sulfide or selenide with moments into a metal, as r²SCAN did GaV₄S₈ in our tests, though most such metals had no gap in HSE06 either.", "r²SCAN+rVV10 can give a metal moments that are too large, or that the real one lacks, and can choose the wrong order."], "caution": "The crystal's structure or ground state is in some doubt; see the notes after the results.", "values": {"mean_charges_e": {"Ta": 1.79, "V": 1.32, "Se": -0.84}, "mean_basin_volumes_Å3": {"Ta": 13.3, "V": 10.4, "Se": 27.6}}, "structure": {"cell": {"a": 7.005, "c": 19.15}, "sites": [["Ta", "9d", 0.5, 0, 0.5], ["V", "3b", 0, 0, 0.5], ["Se", "6c", 0, 0, 0.2514], ["Se", "18h", 0.1654, 0.8346, 0.5829]], "relaxed_in": "r²SCAN+rVV10", "starting_structure": "a calculated one from the Alexandria database"}, "ground_state": {"method": "r²SCAN+rVV10", "program": "our DFT code", "energy_above_hull_meV_per_atom": 11, "magnetic_order": "antiferromagnetic"}, "notes_on_the_results": {"notes": ["The remaining notes are on the crystal's structure and ground state.", "The crystal's relaxation began in space group C2/m with 12 atoms in the primitive cell, and ended within 0.03 Å of the higher symmetry of space group R-3m.", "A non-collinear magnetic order, of which none was calculated, is likely to be lower."]}, "run_times": {"this_property": ["Our DFT code, r²SCAN+rVV10 single point with Bader charges (24 atoms, 168 k-points, spin-polarised): 2.6 min on 16 vCPUs (AMD EPYC)."]}}